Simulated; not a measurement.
{"material": "amorphous Ga₀.₈Mg₀.₂O₁.₄ on GaN", "family": "amorphous insulators on GaN and silicon carbide", "design": {"channel": "GaN", "host": "Ga", "guest": "Mg", "share": 0.2, "nitrogen": 0}, "what": "band alignment of amorphous Ga₀.₈Mg₀.₂O₁.₄ on GaN(0001)", "method": "The line-up is the mean of 10 stacks in r²SCAN, and the insulator's edges are the median of 6 vibrating cells in dielectric-dependent PBE0. All were quenched with the learned potential PET-MAD. The channel's edges are HSE06's, with spin–orbit coupling. The code is our DFT code, but for the channel's lattice and spin–orbit shift and the permittivity, which are VASP's. The interfaces are abrupt, with no interlayer. A stack has a gap if r²SCAN gives it over 0.3 eV at its one k-point. The others are averaged in, and the barriers are unsound if they are the majority. The optical permittivity is from r²SCAN in VASP.", "check_against_measurements": {"summary": "Barriers for holes were compared with 18 photoemission values from three groups, mostly of simple oxides on GaN. A change of insulator within one group's values was 0.63 eV off, against 1.03 eV for predicting no change, but among the metal oxides alone it was hardly better than predicting no change. Barriers for electrons failed the same check (1.6 eV off, no better than no change), and oxynitrides, the interface's own dipole and the other properties are unchecked.", "properties": {"barrier for holes": {"bar": "missed, with an error in a change of 0.63 eV, where 0.5 was allowed and predicting no change gives 1.03", "least_change_taken_as_resolved": "0.65 eV"}}, "failed": {"barrier for electrons": "an error in a change of 1.63 eV, against a bar of 0.50 and 1.60 for predicting no change"}}, "known_limit": "Against 12 measured cases on GaN and SiC, ten of this method's conduction edges were within about 0.8 eV, as often high as low. MgO's was about 3 eV too low, and that of an oxide of Al and Ti 1.5 eV too high. So a change in the barrier for electrons between insulators was no better than predicting none.", "caveats": ["By our own rule, a cell is partly crystallised if its cations' strongest Bragg peak is over half a perfect crystal's. Glassy ones have 0.15 to 0.4 of it, and some lie between.", "The hybrid's gaps of these glasses can miss those of real films by about 2 eV either way. Silica's is 9.9 eV against a measured 8.9 (Afanas'ev and Stesmans, 2000), and MgO's barriers on GaN are 2.3 eV for holes and 0.1 for electrons, against a measured 1.2 and 2.8 (Supardan and colleagues, 2019)."], "against_photoemission": "This very pair wasn't compared. In the check's Ga₂O₃ on GaN, the insulator's conduction edge over the channel's valence edge is 0.38 eV below one group's measured value, and the barrier for holes is within 0.1 eV of one group's measured value. This design may miss by another amount.", "percent_of_stacks_with_a_gap": 100.0, "channel_gap_ev": 3.154, "values": {"electron_barrier_ev": 0.49, "hole_barrier_ev": 1.257, "insulator_gap_ev": 4.902, "density_g_cm3": 4.73, "optical_permittivity": 3.344}, "standard_errors_of_sampling": {"electron_barrier_ev": 0.128, "hole_barrier_ev": 0.137, "insulator_gap_ev": 0.099, "density_g_cm3": 0.061, "optical_permittivity": 0.041}, "partly_crystallised_but_counted_with_the_rest": {"stacks": "0 of 10", "cells_of_the_glass": "0 of 6"}, "definitions": "The barrier for holes is the channel's valence edge less the insulator's, and that for electrons is the insulator's conduction edge less the channel's. By our own rule, the glass's valence edge passes over one filled level for every 20 anions, which in oxides usually puts it 0.2 to 0.7 eV under the highest, and with nitrogen can put it further. Its conduction edge passes over up to as many empty levels that are spread over fewer than ten atoms.", "run_times": ["r²SCAN and HSE06 on the channel's crystal in our DFT code (4 atoms): 11 s on 16 vCPUs (Intel Xeon).", "melt, quench and vibrations of the glass with PET-MAD, 6 runs (120 atoms): 1,311 to 3,586 s each on 4 vCPUs (AMD EPYC, Intel Xeon).", "r²SCAN relaxation of the glass in our DFT code, 6 runs (120 atoms): 123 to 498 s each on 16 vCPUs (AMD EPYC, Intel Xeon).", "levels of the glass in our DFT code, once with HSE06 and twice with dielectric-dependent PBE0, 6 runs (120 atoms): 364 to 600 s each on 16 vCPUs (AMD EPYC).", "melt and quench of the insulator on the channel with PET-MAD, 10 runs (309 atoms): 1,534 to 2,349 s each on 16 vCPUs (AMD EPYC).", "r²SCAN relaxation of the stack in our DFT code, 10 runs (399 atoms): 363 to 916 s each on 16 vCPUs (Intel Xeon)."]}